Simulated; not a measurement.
{"property": "capture of carriers at a defect's level", "host": "α-quartz SiO₂", "formula": "SiO2", "space_group": "P3_221", "defect": "Mg on a site of Si next to Sn on a site of Si", "symbol": "Mg_Si–Sn_Si", "level": "(0/-1)", "series": ["Capture at the levels of Mg_Si–Sn_Si in α-quartz SiO₂", "Capture at the (0/-1) level of Mg_Si in α-quartz SiO₂, alone and with a neighbouring defect", "Capture at the (0/-1) level of Sn_Si in α-quartz SiO₂, alone and with a neighbouring defect"], "method": "Every value is calculated by DFT, and not measured, in our plane-wave PAW DFT code. Each is under its method's name: the screened hybrid HSE06; DD-r²SCAN, which is r²SCAN with a share of 1/ε∞ = 0.417 of unscreened exact exchange; the middle-range hybrid HISS; or plain r²SCAN, whose gap is too narrow. The cell has 144 sites, on r²SCAN's lattice, with one mean-value k-point and smooth cutoffs centred on 510 eV (HSE06 and HISS) and 540 eV (DD-r²SCAN and r²SCAN). Each charge's start came from a search of many sites, shapes and spins in r²SCAN and HSE06, on an earlier build. HSE06 relaxed those starts. To find two states that a downhill path joins, one charge's structure is then given the other charge and relaxed. Each method relaxed both states at those spins, and followed each along the line through the minima, with closed shells kept unpolarised. Lower electronic states were searched for at both minima's structures, and not at the other points. The points take a looser SCF tolerance than the default, which moved a test's energy by under 0.2 meV. Where the carrier leaves its orbital on the defect, the difference of the two curves is extended as a straight line. Levels have Kumagai and Oba's correction (Phys. Rev. B 89, 195205), and count from that method's own band edges. The ions beyond the cell are added, as a second vibration that a point charge displaces, to the relaxation energies, Huang–Rhys factors, light, barriers and cross-sections. Cross-sections follow Alkauskas, Yan and Van de Walle (Phys. Rev. B 90, 075202), on each method's anharmonic curves. All take HSE06's electron–phonon coupling with the bands within 26 meV of the edge, uncorrected for the cell's charge, and a point charge's Sommerfeld factor at HSE06's harmonic mean mass. That analysis is by our own code. There is no spin–orbit coupling, dispersion term, vibrational entropy or narrowing of the gap by vibrations.", "lab_check": {"result": "This kind missed most of the marks that were set before it was compared with measurements. Only its levels passed. The figures are HSE06's, mostly for Si, Ge and GaN, and no gate oxide or silicon nitride was checked.", "levels": "Passed in HSE06 and DD-r²SCAN, and missed in the other two. 55 of 57 were found, and missed by 0.13 eV on average (10% of the gap), and by up to 0.67. DD-r²SCAN's missed by 0.13, HISS's by 0.18 and r²SCAN's by 0.28. Differences within a host missed by 0.14 eV, which is 90% of their mean size, though those over 0.2 eV had the right sign in 93% of pairs. The only three in oxides (Ga₂O₃ and ZnO) were all about 0.4 eV too shallow (34 to 71% of their depth). HSE06's gaps of GaN and AlN are 8% too narrow, and the other hybrids' 5 to 16% too wide. Oxides' gaps may be further off.", "relaxation_energies": "Missed. 20 were too large by 0.17 eV on average (53% of the measured mean), as an offset and not a factor, and the other hybrids' were larger still. In GaN about 0.07 eV of that comes from how the measured ones are defined. Changes within a host were good to 28%, and those over 0.1 eV had the right sign in 96% of pairs. Ten phonon energies were 37% too low, largely as they leave out the ions beyond the cell.", "light": "Missed. All 16 energies were too low, by 0.45 eV on average (17%; DD-r²SCAN's missed by 12% and HISS's by 11%) and by up to 1.3 in ZnO, though changes over 0.2 eV within a host all had the right sign. Ten widths in GaN were within 11% on average, but their order was unreliable.", "cross_sections": "Missed badly. 30 of 44 got a value. The 16 that release under three times their relaxation energy were off by a median factor of 10, and by up to 10⁵. The other 14 were off by a median factor of about 6,000, and by up to 10¹⁰ or more, nearly all too low, as were all 7 at attractive centres.", "barriers": "Missed. The cross-sections' own had a value for only 11, which missed by 0.02 eV on average, or as much as their size. Of the 16 classical barriers on the curves, 8 were under 0.1 eV, and the rest were 0.12 to 2.3 eV. So a high barrier or a small cross-section here doesn't show that the real capture is slow."}, "known_error": "A random sample, of 69 levels of 25 defects, was repeated in HSE06 in a cell about twice as large, at one k-point. In gaps over 2 eV the levels moved by 0.3% of the gap on average, the relaxation energies by 1.5% of their mean and the barriers by 5% of theirs. In narrower gaps those were 1.3%, 7% and 27%, the last mostly in a few cases. Cross-sections typically moved under twofold, but at worst by over 10⁵ (in Ge). By the later, fuller set of those repeats, about one in nine distances between the minima, and one in seven Huang–Rhys factors, moved by 10% or more. Searching 26 crossings in all coordinates changed their barriers by about 20% of their mean, and lowered 5 by over 0.1 eV. In a small cell, VASP's HSE06 repeated 172 sums of the two relaxation energies to 0.3% of their mean in the wider gaps, and to 0.5% in the narrower. In one more it ended in another electronic state, and was 55% higher. A barrier that rests on an extended curve is rough. Searching 61 defects again, with three times the random moves, found a lower state at 7 of their 183 stable charges (4%).", "definitions": "Q is the mass-weighted distance along the straight line from the higher charge's minimum (x = 0) to the lower's (x = 1). A charge's relaxation energy is its energy at the other's structure above its own minimum. Its phonon energy is from the cell's curvature along Q about that minimum, and its Huang–Rhys factor counts the phonons in its relaxation. A barrier on the curves is the least classical energy at which the two states meet, with the carrier at its band's edge. Tunnelling or a crossing off the line can make a real activation energy far lower, and a repulsive centre's field adds to it. Marcus's is (released − λ)²/4λ, for the mean relaxation energy λ, where the two are within twofold. A capture is inverted if it releases more than the final charge's relaxation energy. Light's energies are vertical ones, between the level and that band's edge. They're given where they lie in the gap and both charges keep the carrier on the defect, and don't show that it glows. A width is at half height, for a Gaussian. It takes one vibration along the line for all those in the cell, and so is narrower than they would give wherever soft and stiff ones both take part. A cross-section is for direct capture by many phonons alone, into one final structure, and is the coefficient over √(3kT/m), with the density-of-states mass. It leaves out capture through excited or hydrogen-like states, other vibrations, Auger capture and light, so a real one can be far larger. The carrier is taken to be in its band, though many oxides trap holes by themselves. A host's atom between the sites, with an empty site beside it, has sometimes just swung aside by about 1 Å, with its bonds whole. A small v is a vacancy.", "notes_with_values_in_HSE06_unless_they_name_another_method": ["Some of these results are doubtful; see the notes after them."], "band_gap_eV": {"HSE06": 7.82, "DD-r²SCAN": 10.58, "HISS": 8.97, "r²SCAN": 6.61}, "level_above_valence_band_eV": {"HSE06": 3.25, "DD-r²SCAN": 4.62, "HISS": 3.94, "r²SCAN": 2.14}, "distance_between_the_minima_u½Å": {"HSE06": 11.92, "DD-r²SCAN": 10.47, "HISS": 9.93, "r²SCAN": 12.01}, "longest_move_of_an_atom_Å": {"HSE06": 0.97, "DD-r²SCAN": 0.99, "HISS": 0.96, "r²SCAN": 1.0}, "part_of_each_relaxation_energy_from_ions_beyond_the_cell_eV": 0.33, "states": [{"charge": 0, "net_spin_μB": 0, "structure_in_HSE06": "One O lies between the sites, with 1 O at 1.45 Å and 1 Sn at 2.04 Å. One Mg lies between the sites, with 4 O at 1.82 to 2.14 Å. One Sn lies about midway between a 4-fold site of Si and a 2-fold site of O, both empty, with 5 O at 1.92 to 2.26 Å. A 4-fold site of Si is empty, 1.57 Å from the O, 1.49 Å from the Mg and 2.17 Å from the Sn.", "relaxation_energy_eV": {"HSE06": 3.24, "DD-r²SCAN": 4.84, "HISS": 4.57, "r²SCAN": 2.18}, "phonon_energy_meV": {"HSE06": 27, "DD-r²SCAN": 43, "HISS": 43, "r²SCAN": 26}, "Huang_Rhys_factor": {"HSE06": 110.0, "DD-r²SCAN": 110.0, "HISS": 100.0, "r²SCAN": 74.0}}, {"charge": -1, "net_spin_μB": 1, "structure_in_HSE06": "One Mg lies 0.63 Å from a 4-fold site of Si, with 4 O at 1.82 to 2.01 Å. One Sn lies 0.40 Å from a 4-fold site of Si, with 4 O at 1.90 to 1.93 Å. Those two atoms are 3.29 Å apart.", "relaxation_energy_eV": {"HSE06": 3.77, "DD-r²SCAN": 4.51, "HISS": 4.24, "r²SCAN": 3.71}, "phonon_energy_meV": {"HSE06": 19, "DD-r²SCAN": 19, "HISS": 18, "r²SCAN": 19}, "Huang_Rhys_factor": {"HSE06": 180.0, "DD-r²SCAN": 230.0, "HISS": 210.0, "r²SCAN": 180.0}}], "electron_capture": {"reaction": "Mg_Si–Sn_Si(0) + e⁻ → Mg_Si–Sn_Si(-1)", "centre": "neutral", "energy_released_eV": {"HSE06": 4.57, "DD-r²SCAN": 5.96, "HISS": 5.03, "r²SCAN": 4.47}, "barrier_rests_on_an_extended_curve_in": "DD-r²SCAN and HISS", "barrier_on_the_curves_eV": {"HSE06": 0.3, "DD-r²SCAN": 0.09, "HISS": 0.01, "r²SCAN": 0.22}, "Marcus's_barrier_eV": {"HSE06": 0.08, "DD-r²SCAN": 0.09, "HISS": 0.02, "r²SCAN": 0.2}, "emitted_light_eV": {"HSE06": 0.8, "DD-r²SCAN": 1.44, "HISS": 0.79, "r²SCAN": 0.76}, "its_width_at_0_K_eV": {"HSE06": 0.53, "r²SCAN": 0.56}, "absorbed_light_that_frees_the_carrier_eV": {"HSE06": 7.81}, "doubts_on_the_cross_section": "In HSE06 and r²SCAN the curves cross close to the minimum at which the coupling was taken, where a coupling that is linear in the move vanishes, so the cross-section may be off tenfold or more, mostly by being too small.", "direct_multiphonon_cross_section_at_300_K_cm²": {"HSE06": 8.2e-17, "r²SCAN": 1.8e-16}, "in_HSE06": {"coupling_eV_per_u½Å": 0.12, "coupling_taken_at": "Mg_Si–Sn_Si(0)", "Sommerfeld_factor_at_300_K": 1.0, "coefficient_at_300_K_cm³_per_s": 1.4e-09, "cross_section_cm²": {"150 K": 5.5e-17, "450 K": 1.3e-16}, "its_activation_energy_near_300_K_eV": 0.02}}, "hole_capture": {"reaction": "Mg_Si–Sn_Si(-1) + h⁺ → Mg_Si–Sn_Si(0)", "centre": "attractive", "energy_released_eV": {"HSE06": 3.25, "DD-r²SCAN": 4.62, "HISS": 3.94, "r²SCAN": 2.14}, "barrier_on_the_curves_eV": {"HSE06": 0.0, "DD-r²SCAN": 0.02, "HISS": 0.11, "r²SCAN": 0.0}, "Marcus's_barrier_eV": {"HSE06": 0.0, "DD-r²SCAN": 0.0, "HISS": 0.01, "r²SCAN": 0.06}, "absorbed_light_that_frees_the_carrier_eV": {"HSE06": 7.02, "DD-r²SCAN": 9.14, "HISS": 8.19, "r²SCAN": 5.85}, "no_cross_section": "No usable electron–phonon coupling was obtained."}, "agreement_between_methods": {"the_level_lies": {"in the gap's lower half": "HSE06, DD-r²SCAN, HISS and r²SCAN"}, "the_lower_barrier_on_the_curves_is": {"the hole's": "HSE06, DD-r²SCAN and r²SCAN", "the electron's": "HISS"}, "the_electron's_capture_is": {"inverted": "HSE06, DD-r²SCAN, HISS and r²SCAN"}, "the_hole's_capture_is": {"inverted": "HSE06", "not inverted": "DD-r²SCAN, HISS and r²SCAN"}, "range_of_λ_among_the_hybrids_as_percent_of_its_mean": 28}, "atoms_in_HSE06": {"orbital_that_takes_the_carrier": "By Löwdin's projections at x = 0.44 and one k-point, which can make like atoms differ, it has 47% on O1 (mostly p), 37% on O2 (mostly p) and 5% on Sn1 (mostly s), and 0% on the half of the atoms that is furthest from the defect.", "bonds_and_near_distances_that_change_most_Å_from_0_to_-1": ["O8–Mg1 2.136 → 3.046", "O3–Sn1 2.260 → 3.169", "O1–Mg1 2.919 → 2.010", "O2–O1 1.448 → 2.312", "O2–Mg1 2.131 → 1.909", "O1–Sn1 2.040 → 1.934"], "columns": "atom | place at x = 0, in Å from the defect's middle | move to x = 1, in Å | moments at x = 0 and 1, in μB | Bader charges likewise", "nearest_atoms": ["O1 | -0.15 -1.27 0.06 | 0.12 0.51 0.82 | 0.00 0.60 | -0.56 -0.88", "Mg1 | 1.27 1.10 -0.90 | -0.41 -0.53 0.55 | 0.00 0.00 | 1.77 1.75", "Sn1 | -1.51 -0.03 0.93 | -0.29 -0.20 0.49 | 0.00 0.02 | 2.64 2.58", "O2 | 0.47 -0.85 -1.19 | -0.11 -0.09 -0.21 | 0.00 0.32 | -0.94 -1.39", "O3 | -0.60 1.47 -0.49 | 0.13 0.37 -0.08 | 0.00 0.00 | -1.60 -1.66", "O4 | 2.07 0.64 0.67 | 0.38 0.09 -0.15 | 0.00 0.00 | -1.66 -1.66", "O5 | -3.13 0.55 0.08 | 0.04 -0.08 0.12 | 0.00 0.00 | -1.51 -1.49", "O6 | -1.54 1.07 2.52 | -0.33 -0.06 0.37 | 0.00 0.01 | -1.50 -1.50", "O7 | -2.34 -1.47 2.07 | -0.29 -0.27 0.19 | 0.00 0.00 | -1.53 -1.51", "O8 | 2.80 1.08 -2.39 | 0.15 -0.06 -0.12 | 0.00 0.00 | -1.70 -1.68"]}, "curves_in_HSE06": {"columns": "x | Q in u½Å | the cell's energy in eV above its own minimum, of Mg_Si–Sn_Si(0) | of Mg_Si–Sn_Si(-1). Brackets mark a point that the curve leaves out, as one charge's electrons are changing their state there or before it, and a dash one that wasn't obtained.", "points": ["-0.41 | -4.86 | 2.619 | (6.819)", "-0.31 | -3.66 | 1.416 | 5.519", "-0.21 | -2.49 | 0.619 | 4.589", "-0.12 | -1.38 | 0.179 | 3.974", "0.00 | 0.00 | 0.000 | 3.439", "0.11 | 1.32 | 0.137 | 2.927", "0.22 | 2.65 | 0.488 | 2.320", "0.33 | 3.97 | 0.958 | 1.740", "0.44 | 5.30 | 1.462 | 1.253", "0.56 | 6.62 | 1.934 | 0.853", "0.67 | 7.95 | 2.324 | 0.522", "0.78 | 9.27 | 2.591 | 0.256", "0.89 | 10.60 | 2.762 | 0.071", "1.00 | 11.92 | 2.906 | 0.000", "1.16 | 13.83 | 3.208 | 0.181", "1.29 | 15.34 | 3.629 | 0.621", "1.42 | 16.94 | 4.327 | 1.404", "1.57 | 18.66 | (5.393) | 2.571"]}, "repeats": {"HSE06_in_72_sites_at_one_k_point": {"note": "An atom ended 0.4 Å from its start.", "level_above_valence_band_eV": 3.34, "distance_u½Å": 14.96, "relaxation_energies_eV": [3.45, 3.91], "barriers_eV": {"electron": 0.13, "hole": 0.01}, "sum_of_that_cell's_own_two_relaxation_energies_at_those_structures_eV": {"HSE06 in our DFT code": 6.526, "HSE06 in VASP 6.6.1, at 600 eV": 6.492, "the RPA on HSE06's orbitals, in our DFT code, for which one k-point is rough, above all in a narrow gap": 6.383}}, "HSE06_in_288_sites_at_one_k_point": {"note": "An atom ended 0.3 Å from its start.", "level_above_valence_band_eV": 3.28, "distance_u½Å": 11.39, "relaxation_energies_eV": [3.3, 3.88], "barriers_eV": {"electron": 0.21, "hole": 0.0}, "cross_sections_at_300_K_cm²": {"electron": 2e-16, "hole": 1e-11}}}, "host_crystal": {"primitive_cell_Å": ["4.9192 0.0000 0.0000", "-2.4596 4.2602 0.0000", "0.0000 0.0000 5.4160"], "supercell_matrix": [[-2, 1, 0], [-2, -3, 0], [2, 1, 2]], "nearest_image_Å": 13, "means_over_directions_in_r²SCAN": {"optical_permittivity": 2.4, "static_permittivity": 4.5, "mean_longitudinal_optical_phonon_meV": 124}, "masses_of_one_band_and_valley_in_HSE06": {"electron": {"density_of_states": 0.49, "harmonic_mean": 0.49}, "hole": {"density_of_states": 4.2, "harmonic_mean": 3.0}}}, "notes_on_the_results": {"notes_with_values_in_HSE06_unless_they_name_another_method": ["In Mg_Si–Sn_Si(0), Mg has left its site.", "At the other charge's structure Mg_Si–Sn_Si(0) has a lower electronic state than the one whose values are given: by 0.76 eV in HSE06 (net spin 2 μB), 2.25 eV in DD-r²SCAN (net spin 2 μB), 1.62 eV in HISS (net spin 2 μB) and 0.47 eV in r²SCAN (net spin 2 μB).", "In HSE06 and r²SCAN the carrier moves to other atoms on the way to the conduction band, and the curves follow it. Its first orbital might give a lower barrier.", "In HSE06, DD-r²SCAN, HISS and r²SCAN an atom moves by over 0.6 Å, so one straight vibration describes the change only roughly.", "In DD-r²SCAN and HISS an atom ended over 0.25 Å from its start, so the values are for another structure than HSE06's.", "In DD-r²SCAN and HISS the carrier changes its orbital on the defect between the minima. The curves keep to one orbital, so barriers beyond that change are less sure.", "A level that involves a strongly relaxed state can depend on the cell. "]}, "run_times": ["HSE06 relaxation and search for lower electronic states in our DFT code, 3 runs (144 atoms): 18 to 31 s each on one H200.", "HSE06 in our DFT code: both charges' relaxations, the points of both curves, and the searches for lower electronic states, 3 runs (72 to 288 atoms): 156 to 667 s each on one H200.", "HSE06 relaxation of the perfect supercell, and band edges in the primitive cell, in our DFT code, 3 runs (72 to 288 atoms): 14 to 18 s each on one H200.", "HSE06 electron–phonon couplings with the band edges in our DFT code, 2 runs (144 to 288 atoms): 54 to 158 s each on one H200.", "DD-r²SCAN in our DFT code: both charges' relaxations, the points of both curves, and the searches for lower electronic states (144 atoms): 355 s on one H200.", "DD-r²SCAN relaxation of the perfect supercell, and band edges in the primitive cell, in our DFT code (144 atoms): 14 s on one H200.", "HISS in our DFT code: both charges' relaxations, the points of both curves, and the searches for lower electronic states (144 atoms): 434 s on one H200.", "HISS relaxation of the perfect supercell, and band edges in the primitive cell, in our DFT code (144 atoms): 24 s on one H200.", "r²SCAN in our DFT code: both charges' relaxations, the points of both curves, and the searches for lower electronic states (144 atoms): 472 s on 32 vCPUs (AMD EPYC).", "r²SCAN relaxation of the perfect supercell, and band edges in the primitive cell, in our DFT code (144 atoms): 10 s on 32 vCPUs (AMD EPYC).", "two points in the RPA on HSE06's orbitals in our DFT code, in the small cell, 2 runs (72 atoms): 131 to 198 s each on one H200."]}